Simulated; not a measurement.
{"formula": "SrCa2Pd6Pt3", "space_group": "R-3m", "property": "electric field gradients and quadrupole couplings", "method": {"name": "r²SCAN", "program": "our DFT code", "known_error": "These runs use's own PAW data, which differ from the ground state's."}, "notes": ["The gradients are for atoms at rest. Vzz is the tensor's principal value of largest size. A coupling is the size of eQVzz/h, for the isotope's tabulated quadrupole moment Q (Stone, IAEA, INDC(NDS)-0833, 2021). A site's number counts its element's sites in the structure's order.", "Spin–orbit coupling is left out, which can move the gradients at and beside Pt. In our tests it moved some heavy elements' by next to nothing, and Bi's in Bi₂Se₃ by over half."], "caution": "Some of these results are doubtful; see the notes after them.", "values": {"sites": {"Sr": {"Vzz_1e21_V_per_m2": 8.76, "asymmetry": 0.0, "isotope": "87Sr", "quadrupole_coupling_size_MHz": 64.6, "highest_NQR_line_MHz": 10.8}, "Ca": {"Vzz_1e21_V_per_m2": 0.59, "asymmetry": 0.0, "isotope": "43Ca", "quadrupole_coupling_size_MHz": 0.586, "highest_NQR_line_MHz": 0.126}, "Pd": {"Vzz_1e21_V_per_m2": -6.12, "asymmetry": 0.24, "isotope": "105Pd", "quadrupole_coupling_size_MHz": 97.7, "highest_NQR_line_MHz": 29.0}, "Pt1": {"Vzz_1e21_V_per_m2": -18.8, "asymmetry": 0.0, "Vzz_axis": "along c"}, "Pt2": {"Vzz_1e21_V_per_m2": -8.47, "asymmetry": 0.0, "Vzz_axis": "along c"}}}, "structure": {"cell": {"a": 5.422, "c": 26.325}, "sites": [["Sr", "3a", 0, 0, 0], ["Ca", "6c", 0, 0, 0.141], ["Pd", "18h", 0.1654, 0.8346, 0.2488], ["Pt", "3b", 0, 0, 0.5], ["Pt", "6c", 0, 0, 0.3322]], "relaxed_in": "r²SCAN", "starting_structure": "a calculated one from the Open Quantum Materials Database"}, "ground_state": {"method": "r²SCAN", "program": "our DFT code", "energy_above_hull_meV_per_atom": 66, "magnetic_order": "none"}, "notes_on_the_results": {"notes": ["By Löwdin's projections in our DFT code, Pt1's d orbitals hold 9.04 electrons, and dxy + dx²−y² − (dxz + dyz)/2 − dz² is +0.18, with z along the axis of Vzz; Pt2's d orbitals hold 9.12 electrons, and dxy + dx²−y² − (dxz + dyz)/2 − dz² is +0.20, with z along the axis of Vzz. These counts move charge from anions to cations, so they compare only between sites with like neighbours, and to about 0.03 electron. A positive imbalance makes Vzz more positive, but uneven p orbitals, which aren't counted, often outweigh it.", "The gradient at Pd, Pt1 and Pt2 is what is left of large parts that cancel. In our repeats of gradients over 0.3 × 10²¹ V/m² that passed our other checks, our DFT code's and VASP's sizes differed by over a quarter at 3 of 36 sites of Pd.", "At Sr, Ca and Pd, a coarser mesh of k-points may change the gradient by up to a quarter, or by 0.04 × 10²¹ V/m² where it is small.", "We haven't compared a gradient at Pt1 and Pt2 with measurement, so the known error doesn't cover it."]}, "run_times": {"this_property": ["Our DFT code, r²SCAN single point with electric field gradients (12 atoms, 864 k-points): 96 s on 4 vCPUs (Intel Xeon).", "Our DFT code, r²SCAN single point with electric field gradients on a coarser k-mesh as a check (12 atoms, 500 k-points): 66 s on 4 vCPUs (Intel Xeon).", "Our DFT code, r²SCAN single point (12 atoms, 500 k-points): 43 s on 4 vCPUs (Intel Xeon).", "Together these used 14 vCPU-minutes."]}}